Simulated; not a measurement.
{"formula": "LiLa4CuO8", "space_group": "Cmmm", "property": "electric field gradients and quadrupole couplings", "method": {"name": "r²SCAN", "program": "dft", "known_error": "In our tests on 74 crystals, 83 quadrupole couplings of various elements lay typically 10% from the measured ones, and within 25% four times in five, though small ones can be far off."}, "notes": ["The gradients are for atoms at rest. Vzz is the tensor's principal value of largest size. A coupling is the size of eQVzz/h, for the isotope's tabulated quadrupole moment Q (Stone, IAEA, INDC(NDS)-0833, 2021). A site's number counts its element's sites in the structure's order.", "The remaining notes are on the crystal's structure and ground state.", "In our tests on oxides and fluorides of Cu or Ag that is beyond divalent, the gap in r²SCAN was typically 45 to 65% narrower than HSE06's, which may itself be too wide."], "caution": "The crystal's structure or ground state is in some doubt; see the notes after the results.", "structure": {"cell": {"a": 5.267, "b": 13.195, "c": 5.259}, "sites": [["Li", "2a", 0, 0, 0], ["La", "4i", 0, 0.3609, 0], ["La", "4j", 0, 0.1377, 0.5], ["Cu", "2c", 0.5, 0, 0.5], ["O", "4i", 0, 0.1785, 0], ["O", "4j", 0, 0.3149, 0.5], ["O", "8o", 0.2578, 0, 0.2561]], "relaxed_in": "r²SCAN", "starting_structure": "a measured one from the Crystallography Open Database"}, "values": {"sites": {"Li": {"Vzz_1e21_V_per_m2": 0.134, "asymmetry": 0.06, "isotope": "7Li", "quadrupole_coupling_size_MHz": 0.129, "highest_NQR_line_MHz": 0.065}, "La1": {"Vzz_1e21_V_per_m2": -14.9, "asymmetry": 0.1, "isotope": "139La", "quadrupole_coupling_size_MHz": 74.1, "highest_NQR_line_MHz": 15.9}, "La2": {"Vzz_1e21_V_per_m2": -17.3, "asymmetry": 0.13, "isotope": "139La", "quadrupole_coupling_size_MHz": 86.1, "highest_NQR_line_MHz": 18.4}, "Cu": {"Vzz_1e21_V_per_m2": -17.0, "asymmetry": 0.01, "Vzz_axis": "along b", "isotope": "63Cu", "quadrupole_coupling_size_MHz": 90.5, "highest_NQR_line_MHz": 45.3}, "O1": {"Vzz_1e21_V_per_m2": -2.3, "asymmetry": 0.14, "isotope": "17O", "quadrupole_coupling_size_MHz": 1.42, "highest_NQR_line_MHz": 0.425}, "O2": {"Vzz_1e21_V_per_m2": -2.78, "asymmetry": 0.09, "isotope": "17O", "quadrupole_coupling_size_MHz": 1.72, "highest_NQR_line_MHz": 0.516}, "O3": {"Vzz_1e21_V_per_m2": 8.78, "asymmetry": 0.41, "isotope": "17O", "quadrupole_coupling_size_MHz": 5.43, "highest_NQR_line_MHz": 1.58}}}, "ground_state": {"method": "r²SCAN", "program": "dft", "energy_above_hull_meV_per_atom": 0, "magnetic_order": "none"}, "notes_on_the_results": {"notes": ["By Löwdin's projections, Cu's d orbitals hold 9.15 electrons, and dxy + dx²−y² − (dxz + dyz)/2 − dz² is −0.72, with z along the axis of Vzz. These counts move charge from anions to cations, so they compare only between sites with like neighbours, and to about 0.03 electron. A positive imbalance makes Vzz more positive, but uneven p orbitals, which aren't counted, often outweigh it.", "The remaining notes are on the crystal's structure and ground state.", "Learned potentials relaxed some other structures of this formula and put them higher, and DFT didn't calculate them, so one may still be lower."]}, "run_times": {"this_property": ["r²SCAN single point with electric field gradients (14 atoms, 200 k-points): 15 s on 4 vCPUs (AMD EPYC).", "r²SCAN single point (14 atoms, 200 k-points): 16 s on 4 vCPUs (AMD EPYC).", "Together these used 2.1 vCPU-minutes."]}}